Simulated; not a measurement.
{"formula": "LiSbTeO6", "space_group": "P-31c", "property": "spin–orbit splittings at the band edges", "method": {"name": "r²SCAN with spin–orbit coupling", "program": "dft", "known_error": "In our tests on 11 semiconductors with no atom heavier than tellurium, r²SCAN's split-off energies were typically 5% under the measured ones (in Carrier and Wei, arXiv:cond-mat/0403409), while its gaps are usually too narrow, and its spin splittings have had only one test against measurement (Sakano et al., arXiv:1205.3005)."}, "notes": ["The bands, and so the gap, were made self-consistent with spin–orbit coupling, with no atom moved.", "The crystal has an inversion, which with time reversal keeps every level twofold, so no band's spins are split.", "Coordinates of k are in the reciprocal axes of the conventional cell.", "The remaining notes are on the crystal's structure and ground state.", "The gap in r²SCAN is typically 20 to 30% too narrow, by our tests."], "structure": {"cell": {"a": 5.179, "c": 9.464}, "sites": [["Li", "2b", 0, 0, 0], ["Sb", "2c", "1/3", "2/3", 0.25], ["Te", "2d", "2/3", "1/3", 0.25], ["O", "12i", 0.0086, 0.3693, 0.637]], "relaxed_in": "r²SCAN", "starting_structure": "a calculated one from the Alexandria database"}, "values": {"r²SCAN_gap_without_the_coupling_eV": 3.17, "r²SCAN_gap_with_the_coupling_eV": 3.18, "valence_top_at": "near k = (0.67, −0.33, 0.42)", "conduction_bottom_at": "Γ", "valence_spin_splitting_meV": 0, "valence_spin_splitting_coefficient_α_eV_Å": 0, "conduction_spin_splitting_meV": 0, "conduction_spin_splitting_coefficient_α_eV_Å": 0}, "ground_state": {"method": "r²SCAN", "program": "dft", "energy_above_hull_meV_per_atom": 0, "magnetic_order": "none"}, "notes_on_the_results": {"notes": ["Without the coupling, neither edge is a threefold level that lies clear of the other bands, so no split-off energy is given."]}, "run_times": {"this_property": ["r²SCAN+SOC single point with band energies (18 atoms, 48 k-points, with a search for the band edges over many further k-points): 13 s on 16 vCPUs (Intel Xeon)."]}}